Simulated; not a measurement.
{"formula": "LaCuAuGa2", "space_group": "Imm2", "property": "Mössbauer parameters", "of": {"nucleus": "197Au"}, "method": {"name": "r²SCAN", "program": "dft", "known_error": "Those of linear gold(I) were 11 to 38% too small, and those of square-planar gold(III) up to 1.9 mm/s off, most of all where the measured one is near zero."}, "notes": ["Spin–orbit coupling is left out, which can move the gradients at and beside Au. In our tests it moved some heavy elements' by next to nothing, and Bi's in Bi₂Se₃ by over half.", "The line was fitted to shifts from −1.47 to +2.45 mm/s, so one outside that range may be further off."], "values": {"sites": {"Au": {"isomer_shift_mm_per_s": null, "quadrupole_splitting_mm_per_s": 0.28, "Vzz_1e21_V_per_m2": 2.58, "asymmetry": 0.41, "Vzz_axis": "along b"}}}, "structure": {"cell": {"a": 4.367, "b": 4.402, "c": 10.251}, "sites": [["La", "2a", 0, 0, 0], ["Cu", "2a", 0, 0, 0.3785], ["Au", "2b", 0, 0.5, 0.2465], ["Ga", "2a", 0, 0, 0.6105], ["Ga", "2b", 0, 0.5, 0.7576]], "relaxed_in": "r²SCAN", "starting_structure": "a calculated one from the Alexandria database"}, "ground_state": {"method": "r²SCAN", "program": "dft", "energy_above_hull_meV_per_atom": 76, "magnetic_order": "none"}, "notes_on_the_results": {"notes": ["The parameters are for atoms at rest. Velocities are for the γ ray of 77.3 keV. The splitting has the sign of eQVzz, for the ground level's tabulated quadrupole moment Q of +547 mb (Stone, IAEA, INDC(NDS)-0833, 2021).", "At Au the isomer shift comes out as +3.73 mm/s.", "At Au, a coarser mesh of k-points changes the quadrupole splitting by 0.02 mm/s.", "By Löwdin's projections in the DFT code, Au's d orbitals hold 9.60 electrons, and dxy + dx²−y² − (dxz + dyz)/2 − dz² is −0.04, with z along the axis of Vzz. These counts move charge from anions to cations, so they compare only between sites with like neighbours, and to about 0.03 electron. A positive imbalance makes Vzz more positive, but uneven p orbitals, which aren't counted, often outweigh it.", "The isomer shift is against a source in Pt, from the density at the nucleus by a straight line that is fitted to the measured shifts of 12 sites. It misses those by nearly a fifth of their range, so the shift isn't given as a value."]}, "run_times": {"this_property": ["r²SCAN single point with electric field gradients (5 atoms, 4,000 k-points): 2.5 min on 4 vCPUs (Intel Xeon).", "r²SCAN single point with electric field gradients on a coarser k-mesh as a check (5 atoms, 2,000 k-points): 44 s on 4 vCPUs (Intel Xeon).", "r²SCAN single point (5 atoms, 864 k-points): 65 s on 4 vCPUs (Intel Xeon).", "Together these used 17 vCPU-minutes."]}}